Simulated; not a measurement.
{"formula": "CsLiCe2S4", "space_group": "Cmcm", "property": "a calculation that gave no result", "of": {"calculation": "the spins' linear response", "settings": {"transition": "Néel", "functional": "r2SCAN"}}, "method": {"name": "the spins' linear response, for the crystal as relaxed in r²SCAN+rVV10", "program": "dft"}, "notes": ["The remaining notes are on the crystal's structure and ground state.", "r²SCAN leaves the 4f electron of trivalent Ce at the Fermi level, which can make an insulator a metal. A partly filled 4f shell has several states in r²SCAN, and a calculation can end in one that is up to 0.1 eV per atom above the lowest.", "Beside the open 4f shell of trivalent Ce, Eu or Yb, the gap in r²SCAN+rVV10 usually opens at the 4f levels, and was 4 to 8 times too narrow in our tests on five oxides.", "r²SCAN+rVV10 can choose the wrong magnetic order, or give one to a crystal that really has none."], "caution": "The crystal's structure or ground state is in some doubt; see the notes after the results.", "structure": {"cell": {"a": 4.222, "b": 14.245, "c": 14.386}, "sites": [["Cs", "4c", 0, 0.1047, 0.25], ["Li", "4c", 0, 0.8285, 0.25], ["Ce", "8f", 0, 0.3664, 0.0588], ["S", "4a", 0, 0, 0], ["S", "4c", 0, 0.4115, 0.25], ["S", "8f", 0, 0.2572, 0.6058]], "relaxed_in": "r²SCAN+rVV10", "starting_structure": "a calculated one from the Alexandria database"}, "ground_state": {"method": "r²SCAN+rVV10", "program": "dft", "energy_above_hull_meV_per_atom": 0, "magnetic_order": "antiferromagnetic", "kind_of_order_is_decided_in_this_method": false}, "notes_on_the_results": {"notes": ["The calculation in r²SCAN gave no ordering temperature. The order doesn't hold on the finer mesh, since some of its spins turn over, so there are no values.", "The remaining notes are on the crystal's structure and ground state.", "The magnetic order is undecided, since the states that were compared may fill their orbitals differently."]}, "run_times": {"this_calculation": ["r²SCAN single point (16 atoms, 48 k-points, spin-polarised, light settings): 4.8 min on 4 vCPUs (Intel Xeon).", "r²SCAN single point with exchange couplings (16 atoms, 96 k-points, spin-polarised): 24 min on 32 vCPUs (Intel Xeon).", "Together these used 13 vCPU-hours."]}}